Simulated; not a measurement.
{"formula": "CaAgScCl6", "space_group": "P-31c", "property": "band gap", "method": {"name": "HSE06, without phonons or spin–orbit coupling, but for the values that name the coupling", "program": "dft"}, "notes": ["HSE06's band edges were sought on its k-mesh, at points where the ground state's bands lie at or near their edges, and where its own levels pointed to a narrower gap. So a place that symmetry doesn't fix is usually taken from those bands, and is only rough.", "Coordinates of k are in the reciprocal axes of the conventional cell."], "values": {"band_gap_eV": 4.43, "gap_type": "indirect", "valence_top_at": "M", "conduction_bottom_at": "near k = (0.33, 0.33, 0.45)", "least_direct_gap_eV": 4.48, "least_direct_gap_at": "near k = (0.34, 0.31, 0.43)", "band_gap_with_spin_orbit_eV": 4.4}, "structure": {"cell": {"a": 6.658, "c": 11.63}, "sites": [["Ag", "2b", 0, 0, 0], ["Ca", "2c", "1/3", "2/3", 0.25], ["Sc", "2d", "2/3", "1/3", 0.25], ["Cl", "12i", 0.0258, 0.3606, 0.6271]], "relaxed_in": "r²SCAN+rVV10", "starting_structure": "a calculated one from the Alexandria database"}, "ground_state": {"method": "r²SCAN+rVV10", "program": "dft", "energy_above_hull_meV_per_atom": 15, "band_gap_eV": 3.17, "magnetic_order": "none"}, "notes_on_the_results": {"notes": ["The gap with spin–orbit coupling is HSE06's, less the 0.03 eV that the coupling takes from the gap in r²SCAN on this structure."], "on_the_method": {"known_error": "In our tests on ten ionic halides to which it gave 4 to 6 eV, HSE06 was 1.1 to 2.6 eV narrower than the measured band gap."}}, "run_times": {"this_property": ["HSE06 single point with band energies (18 atoms, 18 k-points, bands at 4 k-points): 27 s on 16 vCPUs (Intel Xeon).", "r²SCAN single point, 2 runs (18 atoms): 11 s (32 k-points) and 24 s (144 k-points) on 4 vCPUs (Intel Xeon).", "r²SCAN single point with band energies, 4 runs (18 atoms, 32 k-points): from 5 s (bands at 31 k-points) to 17 s (bands at 50 k-points) on 16 vCPUs, summing to 36 s.", "r²SCAN+SOC single point with band energies (18 atoms, 32 k-points, with a search for the band edges over many further k-points): 22 s on 16 vCPUs (Intel Xeon).", "Together these used 25 vCPU-minutes.", "Of these, the runs added for a study of the band edges with spin–orbit coupling (methods run: r²SCAN, r²SCAN+SOC) used 18 vCPU-minutes.", "A calculation may also rest on runs that weren't added for it."]}}